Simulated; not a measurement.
{"material": "Ru(0001) on Ta₂C(01−12) (anti-CdI₂ structure)", "family": "metal films on conducting carbides and nitrides", "design": {"metal": "Ru(0001)", "substrate": "Ta2C(01-12)"}, "interface": "Ru(0001) on Ta₂C(01−12) (anti-CdI₂ structure)", "metal_structure": "hcp", "model": "A clean film on a clean face, at 0 K. It is strained to a common cell with at least six of its atoms to a layer, and never to a smaller one or a multiple of that, even where the two lattices match, so it usually meets the face at many different sites. The work of adhesion is the work to part them, or twice the metal's surface energy if that is less. The contact angle follows from it by the Young–Dupré equation.", "method": "r²SCAN+rVV10 with PAW at 450 eV, in the DFT code. The learned potential PET-MAD searched for the face's reconstruction and the film's placing, and DFT relaxed the lowest that it found, with the ceramic's lower half held and the film's outer layers rigid. There is no dipole correction. Each material's crystal and surface energy, and an insulator's band edges, were calculated once beforehand, and aren't among this design's timed runs.", "check_against_measurements": {"summary": "The work of adhesion was compared with published wetting, mostly read at second hand (Samsonov 1980, Xiao 1996, Nicholas 1998, Frage 2002, and others). Nearly all is of liquid drops, whose works were divided by 0.78, the median ratio of the liquids' measured tensions to the calculated surface energies. Only six pairs on these crystals were scored, too few for a verdict. Changes between Ag, Cu, Co and Ni on TiN were 0.89 J/m² off, against 1.68 for predicting none. The one change of substrate was 2.7 J/m² off, against a single doubtful angle for Co on ZrN, so the least change is supported only for a change of metal. On TiN and TiC, Ag, Cu, Co and Sn came out 0.5 to 1.2 J/m² too high. Pairs that reacted in the laboratory or were disputed were left out, though some are allowed here, such as Co on TiC. The angle was not scored, and the height is unchecked. Those six are all on the rock salt structure. Two that were found later, Cu on Mo₂C and Ag on Ti₂SnC, were missed by 0.1 and 0.2 J/m². The second was calculated to wet fully, so its value is just twice silver's surface energy. The other structures are unchecked, as are films of Sb, Bi and compounds.", "properties": {"work of adhesion": {"bar": "missed, with an error in a change of 1.30 J/m² where at most 0.45 was allowed, on 4 independent changes where 8 were needed", "least_change_taken_as_resolved": "1.5 J/m²"}}}, "caution": "Some of these results are doubtful; see the notes after them.", "work_of_adhesion_J_per_m2": 4.49, "work_to_part_J_per_m2": 4.49, "work_to_part_before_sides_relax_J_per_m2": 5.87, "work_to_part_by_PET_MAD_J_per_m2": 3.83, "given_back_as_sides_relax_J_per_m2": {"film": 1.16, "ceramic": 0.23}, "contact_angle_degrees": 67, "metal_surface_energy_J_per_m2": 3.24, "ceramic_surface_energy_mean_of_both_faces_J_per_m2": 3.46, "first_layer_above_highest_ceramic_atom_angstrom": 1.92, "first_layer_to_nearest_ceramic_atom": {"Ru–Ta": {"least_angstrom": 2.41, "mean_angstrom": 2.63, "film_atoms": 14, "film_atoms_near_the_least": 11, "near_means_within_angstrom": 0.35}, "Ru–C": {"least_angstrom": 2.15, "mean_angstrom": 3.11, "film_atoms": 14, "film_atoms_near_the_least": 4, "near_means_within_angstrom": 0.35}}, "in_the_top_angstrom_of_a_cell_of_the_bare_face": "2 Ta and 1 C", "area_angstrom2": 90.5, "film_principal_strains": [0.0228, 0.0047], "angle_as_laid_between_film_shortest_in_plane_bond_and_face_shortest_repeat_degrees": 11.1, "k_mesh": [4, 2, 1], "crystals": ["Ta₂C is indexed in P-3m1, with a = 3.103 Å, c = 4.933 Å, as DFT relaxed it. It started from the Crystallography Open Database's entry 8101059, which PET-MAD relaxed first."], "structure_relaxed_by_PET_MAD": {"cell_angstrom": [[0.0, 7.295, 0.0], [-12.411, 0.0, 0.0], [0.0, 0.0, 27.095]], "elements": ["Ta", "Ta", "Ta", "Ta", "C", "C", "C", "C", "Ta", "Ta", "Ta", "Ta", "Ta", "Ta", "Ta", "Ta", "C", "C", "C", "C", "Ta", "Ta", "Ta", "Ta", "Ta", "Ta", "Ta", "Ta", "C", "C", "C", "C", "Ta", "Ta", "Ta", "Ta", "Ta", "Ta", "Ta", "Ta", "C", "C", "C", "C", "Ta", "Ta", "Ta", "Ta", "Ta", "Ta", "Ta", "Ta", "C", "C", "C", "C", "Ta", "Ta", "Ta", "Ta", "Ru", "Ru", "Ru", "Ru", "Ru", "Ru", "Ru", "Ru", "Ru", "Ru", "Ru", "Ru", "Ru", "Ru", "Ru", "Ru", "Ru", "Ru", "Ru", "Ru", "Ru", "Ru", "Ru", "Ru", "Ru", "Ru", "Ru", "Ru", "Ru", "Ru", "Ru", "Ru", "Ru", "Ru", "Ru", "Ru", "Ru", "Ru", "Ru", "Ru", "Ru", "Ru", "Ru", "Ru", "Ru", "Ru", "Ru", "Ru", "Ru", "Ru", "Ru", "Ru", "Ru", "Ru", "Ru", "Ru"], "positions_angstrom": [[-7.756, 5.422, 5.5], [-4.653, 5.422, 5.5], [-1.55, 5.422, 5.5], [-10.859, 5.422, 5.5], [-9.307, 3.929, 5.597], [-6.204, 3.929, 5.597], [-3.102, 3.929, 5.597], [-12.41, 3.929, 5.597], [-7.756, 2.494, 6.101], [-4.653, 2.494, 6.101], [-1.55, 2.494, 6.101], [-10.858, 2.494, 6.101], [-9.308, 0.162, 7.158], [-6.205, 0.162, 7.158], [-3.102, 0.162, 7.158], [-12.411, 0.162, 7.158], [-7.756, 5.945, 7.527], [-4.653, 5.945, 7.527], [-1.551, 5.945, 7.527], [-10.859, 5.945, 7.527], [-9.308, 4.449, 7.847], [-6.205, 4.449, 7.847], [-3.102, 4.449, 7.847], [-12.41, 4.449, 7.847], [-7.757, 2.131, 8.99], [-4.654, 2.131, 8.99], [-1.551, 2.131, 8.99], [-10.86, 2.131, 8.99], [-9.308, 0.624, 9.308], [-6.206, 0.624, 9.308], [-3.103, 0.624, 9.308], [0.0, 0.624, 9.308], [-7.753, 6.412, 9.645], [-4.647, 6.422, 9.656], [-1.562, 6.423, 9.644], [-10.858, 6.411, 9.642], [-9.307, 4.138, 10.809], [-6.224, 4.138, 10.819], [-3.099, 4.141, 10.821], [-12.399, 4.144, 10.802], [-7.762, 2.602, 11.077], [-4.663, 2.623, 11.102], [-1.544, 2.623, 11.1], [-10.854, 2.611, 11.08], [-9.316, 1.068, 11.456], [-6.212, 1.082, 11.469], [-3.098, 1.133, 11.513], [-12.403, 1.093, 11.454], [-7.736, 6.12, 12.849], [-4.622, 6.127, 12.741], [-1.522, 6.168, 12.763], [-10.85, 6.128, 12.82], [-9.304, 4.623, 12.921], [-6.242, 4.618, 12.988], [-3.083, 4.655, 12.96], [-12.384, 4.648, 12.912], [-7.804, 3.006, 13.176], [-4.708, 3.132, 13.178], [-1.513, 3.157, 13.182], [-10.832, 3.096, 13.17], [-6.169, 8.634, 14.868], [-5.274, 6.212, 15.287], [-4.362, 10.558, 15.587], [-8.961, 9.087, 15.136], [-7.961, 6.675, 15.374], [-6.835, 11.525, 15.182], [-11.669, 9.536, 15.323], [-10.598, 7.12, 15.245], [-9.563, 11.881, 15.078], [-14.233, 10.094, 15.551], [-13.294, 7.566, 15.124], [-12.405, 4.914, 15.032], [-15.778, 8.14, 14.263], [-15.17, 5.356, 15.06], [-7.322, 9.708, 17.186], [-6.452, 7.125, 17.373], [-5.59, 11.817, 17.414], [-9.988, 10.214, 17.255], [-9.129, 7.634, 17.393], [-8.233, 4.968, 17.312], [-12.613, 10.767, 17.371], [-11.798, 8.056, 17.38], [-10.892, 5.502, 17.237], [-15.294, 11.32, 17.446], [-14.466, 8.5, 17.373], [-13.572, 6.016, 17.199], [-4.711, 9.015, 17.373], [-16.181, 6.572, 17.29], [-6.164, 8.633, 19.467], [-5.277, 6.028, 19.467], [-4.39, 10.717, 19.467], [-8.823, 9.154, 19.467], [-7.937, 6.549, 19.467], [-7.05, 11.238, 19.467], [-11.483, 9.675, 19.467], [-10.596, 7.07, 19.467], [-9.71, 11.76, 19.467], [-14.142, 10.196, 19.467], [-13.256, 7.591, 19.467], [-12.369, 4.986, 19.467], [-15.915, 8.112, 19.467], [-15.029, 5.507, 19.467], [-7.346, 9.675, 21.595], [-6.459, 7.07, 21.595], [-5.572, 11.759, 21.595], [-10.005, 10.196, 21.595], [-9.119, 7.591, 21.595], [-8.232, 4.986, 21.595], [-12.665, 10.717, 21.595], [-11.778, 8.112, 21.595], [-10.892, 5.507, 21.595], [-15.324, 11.238, 21.595], [-14.438, 8.633, 21.595], [-13.551, 6.028, 21.595], [-4.686, 9.154, 21.595], [-16.211, 6.549, 21.595]]}, "structure_relaxed_by_DFT": {"cell_angstrom": [[0.0, 7.295, 0.0], [-12.411, 0.0, 0.0], [0.0, 0.0, 27.095]], "elements": ["Ta", "Ta", "Ta", "Ta", "C", "C", "C", "C", "Ta", "Ta", "Ta", "Ta", "Ta", "Ta", "Ta", "Ta", "C", "C", "C", "C", "Ta", "Ta", "Ta", "Ta", "Ta", "Ta", "Ta", "Ta", "C", "C", "C", "C", "Ta", "Ta", "Ta", "Ta", "Ta", "Ta", "Ta", "Ta", "C", "C", "C", "C", "Ta", "Ta", "Ta", "Ta", "Ta", "Ta", "Ta", "Ta", "C", "C", "C", "C", "Ta", "Ta", "Ta", "Ta", "Ru", "Ru", "Ru", "Ru", "Ru", "Ru", "Ru", "Ru", "Ru", "Ru", "Ru", "Ru", "Ru", "Ru", "Ru", "Ru", "Ru", "Ru", "Ru", "Ru", "Ru", "Ru", "Ru", "Ru", "Ru", "Ru", "Ru", "Ru", "Ru", "Ru", "Ru", "Ru", "Ru", "Ru", "Ru", "Ru", "Ru", "Ru", "Ru", "Ru", "Ru", "Ru", "Ru", "Ru", "Ru", "Ru", "Ru", "Ru", "Ru", "Ru", "Ru", "Ru", "Ru", "Ru", "Ru", "Ru"], "positions_angstrom": [[-7.756, 5.422, 5.5], [-4.653, 5.422, 5.5], [-1.55, 5.422, 5.5], [-10.859, 5.422, 5.5], [-9.307, 3.929, 5.597], [-6.204, 3.929, 5.597], [-3.102, 3.929, 5.597], [-12.41, 3.929, 5.597], [-7.756, 2.494, 6.101], [-4.653, 2.494, 6.101], [-1.55, 2.494, 6.101], [-10.858, 2.494, 6.101], [-9.308, 0.162, 7.158], [-6.205, 0.162, 7.158], [-3.102, 0.162, 7.158], [-12.411, 0.162, 7.158], [-7.756, 5.945, 7.527], [-4.653, 5.945, 7.527], [-1.551, 5.945, 7.527], [-10.859, 5.945, 7.527], [-9.308, 4.449, 7.847], [-6.205, 4.449, 7.847], [-3.102, 4.449, 7.847], [-12.41, 4.449, 7.847], [-7.757, 2.131, 8.99], [-4.654, 2.131, 8.99], [-1.551, 2.131, 8.99], [-10.86, 2.131, 8.99], [-9.308, 0.624, 9.308], [-6.206, 0.624, 9.308], [-3.103, 0.624, 9.308], [0.0, 0.624, 9.308], [-7.752, 6.415, 9.636], [-4.651, 6.429, 9.636], [-1.558, 6.424, 9.634], [-10.862, 6.412, 9.621], [-9.311, 4.137, 10.786], [-6.22, 4.142, 10.801], [-3.107, 4.141, 10.787], [-12.404, 4.133, 10.788], [-7.764, 2.616, 11.056], [-4.66, 2.616, 11.079], [-1.554, 2.617, 11.081], [-10.859, 2.618, 11.063], [-9.321, 1.073, 11.434], [-6.212, 1.107, 11.453], [-3.102, 1.123, 11.481], [-12.407, 1.086, 11.445], [-7.784, 6.154, 12.789], [-4.638, 6.157, 12.678], [-1.528, 6.129, 12.712], [-10.886, 6.124, 12.776], [-9.312, 4.615, 12.93], [-6.239, 4.663, 13.062], [-3.083, 4.645, 12.937], [-12.379, 4.605, 12.916], [-7.798, 3.028, 13.139], [-4.719, 3.171, 13.15], [-1.557, 3.151, 13.162], [-10.823, 3.081, 13.144], [-6.013, 8.206, 14.517], [-5.201, 5.724, 15.196], [-4.179, 10.122, 15.476], [-8.801, 8.784, 14.99], [-7.81, 6.352, 15.326], [-6.8, 11.092, 15.266], [-11.509, 9.218, 15.203], [-10.447, 6.792, 15.242], [-9.476, 11.599, 15.116], [-14.055, 9.789, 15.474], [-13.146, 7.264, 15.06], [-12.292, 4.652, 15.068], [-15.624, 8.014, 14.166], [-15.053, 5.134, 15.059], [-7.19, 9.334, 17.219], [-6.288, 6.787, 17.306], [-5.409, 11.422, 17.382], [-9.838, 9.87, 17.208], [-8.98, 7.301, 17.347], [-8.095, 4.673, 17.322], [-12.456, 10.406, 17.307], [-11.641, 7.752, 17.341], [-10.767, 5.184, 17.26], [-15.158, 10.973, 17.378], [-14.324, 8.203, 17.349], [-13.446, 5.72, 17.215], [-4.566, 8.71, 17.363], [-16.081, 6.249, 17.265], [-6.022, 8.302, 19.394], [-5.136, 5.696, 19.394], [-4.249, 10.386, 19.394], [-8.682, 8.823, 19.394], [-7.795, 6.218, 19.394], [-6.909, 10.907, 19.394], [-11.341, 9.344, 19.394], [-10.455, 6.739, 19.394], [-9.568, 11.428, 19.394], [-14.001, 9.865, 19.394], [-13.114, 7.26, 19.394], [-12.228, 4.654, 19.394], [-15.774, 7.781, 19.394], [-14.887, 5.175, 19.394], [-7.204, 9.344, 21.522], [-6.318, 6.738, 21.522], [-5.431, 11.428, 21.522], [-9.864, 9.865, 21.522], [-8.977, 7.26, 21.522], [-8.091, 4.654, 21.522], [-12.523, 10.386, 21.522], [-11.637, 7.781, 21.522], [-10.75, 5.175, 21.522], [-15.183, 10.907, 21.522], [-14.296, 8.302, 21.522], [-13.41, 5.696, 21.522], [-4.545, 8.823, 21.522], [-16.069, 6.217, 21.522]]}, "notes_on_the_results": {"warnings": ["The first layer has been pulled out of shape. For 1 of its 14 Ru, the nearest atom of the film's other layers is 3.44 Å away, against 2.64 Å as it was laid. Parting the film just behind that layer wasn't calculated."]}, "run_times": ["search of a film's placings with PET-MAD (116 atoms): 111 s on 16 vCPUs (AMD EPYC).", "r²SCAN+rVV10 relaxation of a slab, 5 runs (56 to 116 atoms): 21 to 725 s each on 16 vCPUs (AMD EPYC)."]}